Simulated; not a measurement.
{"property": "migration barrier, by several methods", "host": "Sc2O3", "host_structure": "bixbyite", "defect": "interstitial Ni", "charge": 2, "unpaired_electrons": 2, "definition": "The highest point of the lowest path that was found on which the guest can travel without end in at least one direction, counted from the defect's lowest form (a form is a relaxed local minimum), at a fixed charge and spin. As for diffusion in equilibrium, the path needn't pass through that form, though a guest that starts there has to get out of it first. The guest may take a host atom's site while that atom stays beside it (within 3.3 Å for the lowest form, unless the path has a lower one, and about 4.7 Å on the way, or 0.3 Å more in the larger cell). It leaves out the energy to form the defect, and any trapping at others. That path is r²SCAN's, for travel in all three dimensions. A rough first look in r²SCAN tried the charges +2, +1 and 0. This one was taken as the lowest of those over part of the gap. It needn't be the stable one at a given Fermi level.", "in_every_method": "The structures are r²SCAN's, in fixed supercells on the host's r²SCAN lattice, and the other methods' values are at those. A method shares the doubts of those that it builds on. There is no zero-point, thermal or spin–orbit term, and the two functionals have no added dispersion term. The number of unpaired electrons is held. A charged cell has a uniform background, and no correction, which would nearly cancel in a barrier.", "check_against_measurements": "The only measured barriers of interstitials in oxides were of H, Li and He in TiO₂, SnO₂ and In₂O₃. The methods agreed far better with each other than with those. The search can miss a lower form or path, which no later method would mend, and a measured barrier can include trapping or be along a harder direction.", "methods": [{"method": "r²SCAN", "program": "dft", "how": "Plane-wave PAW DFT, on the host's r²SCAN lattice, with the supercell fixed and all atoms free. Forms were relaxed from many starts and joined by climbing-image elastic bands, in r²SCAN at 420 eV, in 80 sites with one mean-value k-point. The search then went on from its low forms and hops in 320 sites with the Γ point. In all it took 117 relaxations and 55 bands in r²SCAN. r²SCAN's barrier is from single points on the deciding structures, at 520 eV with one mean-value k-point. Those runs were made earlier, and aren't among the times below.", "known_error": "It missed 5 measured barriers in oxides by 0.42 eV on average (at worst 1.16 too low).", "barrier_eV": 1.83}, {"method": "HSE06", "program": "dft", "how": "r²SCAN's value, plus the change from r²SCAN to HSE06 in self-consistent single points, in 80 sites at 520 eV with one mean-value k-point.", "known_error": "It missed 5 measured barriers in oxides by 0.44 eV on average (at worst 1.17 too low).", "barrier_eV": 1.89}, {"method": "RPA+ on r²SCAN's orbitals", "program": "dft", "how": "r²SCAN's value, plus the change from r²SCAN to exact exchange with random-phase correlation and a local short-range correction, evaluated once on r²SCAN's orbitals. That is for the whole cell of 80 sites at 500 eV, without the cores' correlation, at the one k-point (½, ½, 0).", "known_error": "It missed 5 measured barriers in oxides by 0.47 eV on average (at worst 1.16 too low). Another k-point moved its change by up to 0.24 eV in a test with a small gap, and by 0.03 or less in four others.", "barrier_eV": 1.83, "each_run_with_its_scf": ["21.5 minutes on 32 vCPUs, with 26 GiB", "24.1 minutes on 32 vCPUs, with 26 GiB"]}, {"method": "RPA+ on HSE06's orbitals", "program": "dft", "how": "HSE06's value, plus the change from HSE06 to exact exchange with random-phase correlation and a local short-range correction, evaluated once on HSE06's orbitals. That is for the whole cell of 80 sites at 500 eV, without the cores' correlation, at the one k-point (½, ½, 0).", "known_error": "It missed 5 measured barriers in oxides by 0.47 eV on average (at worst 1.16 too low). Other k-points moved its change by up to 0.05 eV in five hops in Si and Ge.", "barrier_eV": 1.91, "each_run_with_its_scf": ["29.6 minutes on 32 vCPUs, with 29 GiB", "29.8 minutes on 32 vCPUs, with 29 GiB"]}, {"method": "CCSD(T) embedded in RPA+", "program": "dft", "how": "The value in RPA+ on HSE06's orbitals, plus the change when coupled cluster with singles, doubles and perturbative triples replaces it for a region around the defect, in the same cell and at the same k-point. It keeps about 8 to 11 virtual natural orbitals for each occupied one, with an MP2 correction for more. The rest of the crystal stays in RPA+.", "known_error": "It missed 5 measured barriers in oxides by 0.46 eV on average (at worst 1.13 too low). A larger region or more virtual orbitals moved it by up to 0.03 eV in five simple closed-shell hops.", "why_null": "It wasn't run, since a region of whole shells, with all the nearest neighbours of the atoms that change, would have over about 33 occupied orbitals, the limit that was set for these machines' memory.", "barrier_eV": null}], "structures": {"about": "r²SCAN's places in the smaller cell, in Å, of the atoms near the change, at the minimum and then at the saddle, where like atoms are paired by nearness. The saddle needn't lie beside the minimum, so the arrows needn't show a single hop, and an atom's periodic image may be nearer to the guest than the place that is shown.", "unit_cell_ang": [[9.835, 0.0, 0.0], [0.0, 9.835, 0.0], [0.0, 0.0, 9.835]], "supercell_ang": [[0.0, 9.835, 0.0], [9.835, 0.0, 0.0], [0.0, 0.0, -9.835]], "atoms": ["Ni 0.00 0.00 0.00 → 1.94 -1.94 0.66", "O 1.07 -3.43 1.18 → 1.03 -3.37 1.21", "O 3.43 -1.18 1.07 → 3.47 -1.06 0.94", "O 1.42 -1.16 -0.97 → 1.54 -1.13 -1.00", "O -1.16 -0.97 -1.42 → -1.19 -1.08 -1.55", "O -0.97 -1.42 1.16 → -1.07 -1.54 1.14", "O 1.16 0.97 1.42 → 1.19 1.08 1.52", "O 0.97 1.42 -1.16 → 1.07 1.56 -1.18", "O -1.42 1.16 0.97 → -1.50 1.15 1.07", "Sc 2.47 -2.47 2.47 → 2.64 -2.66 2.91", "Sc -0.01 -2.61 -0.34 → -0.24 -2.52 -0.47", "Sc -2.61 -0.34 0.01 → -2.48 -0.34 0.01", "Sc 0.01 2.61 0.34 → -0.02 2.47 0.36", "Sc 0.34 -0.01 -2.62 → 0.33 0.03 -2.46", "Sc 2.62 0.34 -0.01 → 2.50 0.57 -0.05", "Sc -0.34 0.01 2.62 → -0.31 -0.02 2.45", "O 3.76 -3.85 1.53 → 3.73 -3.81 1.55", "Sc 2.48 -4.57 0.01 → 2.47 -4.63 -0.02", "O 1.18 -1.07 3.43 → 1.25 -1.15 3.41", "O 1.17 -3.87 -1.51 → 1.13 -3.84 -1.48", "O 3.85 -3.40 -1.16 → 3.84 -3.40 -1.17", "Sc 4.92 -2.49 0.36 → 4.99 -2.49 0.32", "Sc 2.47 -2.48 -2.45 → 2.46 -2.48 -2.49"]}, "run_times": ["r²SCAN single point, in the DFT code, 2 runs (81 atoms): 17 to 30 s each on 16 vCPUs (AMD EPYC).", "HSE06 single point, in the DFT code, 2 runs (81 atoms): 108 to 210 s each on 16 vCPUs (AMD EPYC).", "RPA+ single point on r²SCAN's orbitals, in the DFT code, 2 runs (81 atoms): 1,292 to 1,448 s each on 32 vCPUs (AMD EPYC).", "RPA+ single point on HSE06's orbitals, in the DFT code, 2 runs (81 atoms): 1,778 to 1,788 s each on 32 vCPUs (AMD EPYC)."]}